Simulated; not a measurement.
{"film": "amorphous Ta₃N₅", "gas": "HF", "bond": "Ta–N", "reaction": "Ta–N + HF → Ta–F + H–N", "method": "Plane-wave PAW DFT in VASP 6.6.1, at Γ, in fixed periodic cells with one molecule and no spin. The learned potential PET-MAD, with D3(BJ), proposed paths from each bond's roomiest sides, chose the bonds that DFT repeats, and chose the optimiser's steps. r²SCAN+rVV10 converged every minimum and saddle on its own forces at 400 eV, and relaxed down both sides of each saddle. Vibrations, and the energies that an outcome or a doubt quotes, are also at those settings. The other energies are single points at those structures, at 600 eV and with harder PAW datasets for most non-metals, in r²SCAN+rVV10, r²SCAN, rev-vdW-DF2 and PBE0-D3(BJ), of which the last three may prefer other structures. The top and the products were also tried as a triplet and with opposed spins, in r²SCAN+rVV10.", "cells": "The film is modelled by 5 periodic cells, with no surface, which were chosen from 8 for a low energy and a wide gap. They were quenched from the melt, with springs to keep hot anions from pairing: 3 by the learned potential NEP89, under 1 GPa, at a median of about 40 K/ps and 2 by the learned potential PET-MAD-S 1.6 at a median of about 300 K/ps. The learned potential PET-MAD-S 1.6 then annealed each briefly and kept whichever of 230 or more local disturbances lowered it, and r²SCAN+rVV10 relaxed it to zero stress. This record uses 3 of them, with their atoms relaxed again in VASP.", "atoms_in_a_cell": {"N": 70, "Ta": 42}, "check_against_measurements": "These reactions missed our check against the literature, which is thin, and covers only H₂O and H₂ at Si–O, Ge–O, Si–Si and Si–N. With zero-point energies, r²SCAN+rVV10's lowest energies of reaction were 0.5 to 1.6 eV under four measured enthalpies, in silica, a sodium silicate and amorphous silicon, with one sign right. That mean error of 1.1 eV, or 530% of their size, misses both our first mark of 35% and the looser 0.3 eV that replaced it. Looking afterwards, we found each measured value between our lowest and typical ones, so these quickly made cells' most strained bonds are probably weaker than those that such measurements see. Only two of three measured orders were right, as H₂ came out harder to free from silicon than from its nitride. Two barriers met their mark of 25% on average, which says little: H₂'s release from silicon was 36% too high, and SiO₂'s typical barrier for H₂O matched a value that a model only extrapolates from the growth of cracks.", "known_errors": "In 14 such reactions of small molecules, all four functionals put the top too low against CCSD(T), by 0.16 to 0.23 eV on average (12 to 18%). So their agreement doesn't bound the error, and a rate may be 10³ to 10⁴ times too high at 25 °C, though tunnelling would raise the true one. Their energies of reaction were 0.03 to 0.05 eV off (4 to 8%). At 26 bonds in films, none of them a sulphide or selenide, our second DFT code agreed in r²SCAN+rVV10 to about 0.01 eV (1 to 2%). So did a 2×2×2 mesh, but for In₂O₃ and silicon's Si–Si, where it was 0.05 to 0.08 eV higher (3 to 13%). The search can miss the molecule's lowest pose near a bond, which leaves a barrier too low. The rest is by the learned potential. In a cell twice as wide, tops moved by 0.05 eV on average (3%) and products by 0.08 eV (13%), mostly down. The choice of random bonds leaves a typical value unsure by about 0.2 eV (11% of a top, and 27% of an energy of reaction), and a lowest value depends on these cells' few most strained bonds. The search is less sure in a film with a metal. In three of six such cases, twice the effort found a top or products 0.3 to 0.4 eV lower (about half the lowest values' mean size). It moved medians by up to 0.4 eV (45% of their mean size) for H₂O, and by up to 1.9 eV (160%) for HBr in Al₂O₃, so a large molecule's typical values in a dense film mean little.", "definitions": "The molecule H–Y splits across one of the film's bonds M–X, to give M–Y and X–H. Here M is Ta, X is N, and Y is the molecule's F. At a metal, Y usually ends among several cations, of which M is only one and needn't be the nearest, so a film's different bonds can give much the same products. Energies over the free gas include the strain of making room in a cell of fixed volume, which a surface would spare, and which can outweigh the bonds' own energies in a dense film or for a large molecule. The molecule reacts alone, inside the film. A second molecule, a surface, a charge or a radical can lower the barrier greatly. Other reactions, as where H goes to an atom that isn't bonded to M, weren't searched, and may be easier or end lower. These products too may lie lower once they have moved further apart. The top is the path's highest saddle, and the barrier counts from the lowest minimum found before it, which is usually the intact molecule near the bond or bound to M. Its way through the film to that minimum isn't included, and may be the slower step. The potential also proposed other forms of the molecule and of the products near the path's two ends, and the ways between those and the path weren't followed. The energy of reaction is that of the products' lowest form found. Where the film relaxed lower once the gas was taken away, energies count from that. Rates are for one bond, by harmonic transition-state theory, with no tunnelling or back reaction. Only the molecule, M, X and X's own H vibrate, none more softly than 60 cm⁻¹. A prefactor goes with the barrier as given, and so holds the zero-point term. The rate at 1 bar is the rate once there times the chance that a molecule is there, in equilibrium with an ideal gas, and free energies have each gas at 1 bar. The film needn't last at these temperatures.", "search": "The cells have 718 such bonds. The potential searched 24 at random, and 24 more whose tops or products were their cell's lowest in a quicker look at the rest. At the random ones it found the molecule splitting at another bond first at 15, the molecule falling apart once it was put there at 4, products that didn't last at 4 and no path at 1. Those counts aren't DFT's.", "summary_eV": {"the lowest top over the free gas": {"note": "Of the 7 bonds studied, the molecule falls apart with no barrier once it's put there at 2, splits at another bond first at 4 and falls apart from a start with the bond already open at 1. The lowest start from which it falls apart lies about 0.1 eV under the free gas, in r²SCAN+rVV10. By the potential, the molecule splits at another bond first at 15 of 24 random bonds, so it may have easier ways to react."}, "the barrier at the bond with the lowest top": {"note": "Of the 7 bonds studied, the molecule falls apart with no barrier once it's put there at 2, splits at another bond first at 4 and falls apart from a start with the bond already open at 1. By the potential, the molecule splits at another bond first at 15 of 24 random bonds, so it may have easier ways to react."}, "the lowest energy of reaction": {"r²SCAN+rVV10": -1.97, "r²SCAN": -1.75, "rev-vdW-DF2": -1.64, "PBE0-D3(BJ)": -1.86, "note": "M and X stay bonded."}, "a typical top over the free gas": {"note": "Of the 3 typical bonds studied, the molecule splits at another bond first at 2 and falls apart from a start with the bond already open at 1."}, "a typical barrier": {"note": "None is given at a metal, where it would mostly measure dragging a bound molecule from another cation to a crowded bond."}, "a typical energy of reaction": {"r²SCAN+rVV10": -0.17, "r²SCAN": 0.05, "rev-vdW-DF2": 0.0, "PBE0-D3(BJ)": -0.02, "note": "It's over 3 bonds. The potential found a path of this reaction's own at only 4 of 24 random bonds. M and X stay bonded at 2 of them. "}}, "methods_agree_on": {"the sign of the lowest energy of reaction": true, "the sign of a typical energy of reaction": false, "the order of their energies of reaction": false}, "bonds": [{"cell": 1, "atoms_M_and_X": [88, 43], "chosen_for": "a low top", "outcome": "Once put beside the bond, the molecule falls apart with no barrier. It was let go from a structure that the potential had relaxed with the molecule held together, which is no minimum, and which r²SCAN+rVV10 at 400 eV puts about 0.1 eV under the free gas. M and X stay bonded in the products.", "over_the_free_gas_and_the_bare_film_eV": {"products": {"r²SCAN+rVV10": -1.34, "r²SCAN": -1.11, "rev-vdW-DF2": -1.09, "PBE0-D3(BJ)": -1.18}}, "r²SCAN+rVV10": {"zero-point_energies_to_add_eV": {"products": 0.12}, "bare_film": {"M's_neighbours_Å": "N 2.02, N 2.04, N 2.08, N 2.14, N 2.15, N 2.17", "X's_neighbours_Å": "Ta 1.97, Ta 2.03, Ta 2.08", "angles_at_X_from_M_degrees": [90, 100], "distances_Å": {"M–X": 2.08}, "Bader_charges": {"M": 2.56, "X": -1.49}, "gap_at_Γ_eV": {"r²SCAN+rVV10": 1.72, "PBE0-D3(BJ)": 3.08}}, "products": {"distances_Å": {"M–X": 2.25, "M–Y": 1.96, "Y–H": 2.15, "X–H": 1.03}, "Bader_charges": {"M": 2.67, "X": -1.5, "Y": -0.72, "H": 0.47}, "Y's_neighbours_Å": "Ta 1.96", "gap_at_Γ_eV": {"r²SCAN+rVV10": 1.69, "PBE0-D3(BJ)": 3.04}}, "atoms_about_M_in_the_products_Å": "Ta(M) 0.00 0.00 0.00; F(Y) -1.69 -0.74 0.66; N -0.80 1.78 0.34; N 1.31 -0.22 -1.58; N -1.24 -0.23 -1.74; N 0.59 -2.10 0.11; N(X) 0.18 -0.39 2.21; N 2.11 0.79 0.72; H(H) -0.77 -0.49 2.58; Ta 0.94 1.56 2.38; Ta 1.13 -2.20 2.04; Ta -2.14 -2.03 -1.79; Ta -2.88 2.00 0.95; N -2.22 -3.25 -0.15; N -3.75 -1.35 -0.73; N -3.47 0.76 2.16; N -0.40 1.78 3.91; N 2.38 -1.83 3.65", "rates": {"25 °C": {"free_energy_of_reaction_eV": -0.8}, "400 °C": {"free_energy_of_reaction_eV": -0.2}, "900 °C": {"free_energy_of_reaction_eV": 0.56}}}}, {"cell": 1, "atoms_M_and_X": [105, 52], "chosen_for": "being typical", "outcome": "By the potential, the molecule splits at another bond first, so only these products are given, as DFT relaxed them from the potential's. M and X stay bonded in the products.", "over_the_free_gas_and_the_bare_film_eV": {"products": {"r²SCAN+rVV10": -0.26, "r²SCAN": -0.03, "rev-vdW-DF2": -0.09, "PBE0-D3(BJ)": -0.06}}, "r²SCAN+rVV10": {"zero-point_energies_to_add_eV": {"products": 0.11}, "bare_film": {"M's_neighbours_Å": "N 1.91, N 1.97, N 1.99, N 2.04, N 2.13", "X's_neighbours_Å": "Ta 1.91, Ta 2.00, Ta 2.18", "angles_at_X_from_M_degrees": [118, 127], "distances_Å": {"M–X": 1.91}, "Bader_charges": {"M": 2.53, "X": -1.55}, "gap_at_Γ_eV": {"r²SCAN+rVV10": 1.72, "PBE0-D3(BJ)": 3.08}}, "products": {"distances_Å": {"M–X": 2.06, "M–Y": 2.29, "Y–H": 1.85, "X–H": 1.04}, "Bader_charges": {"M": 2.6, "X": -1.55, "Y": -0.75, "H": 0.46}, "Y's_neighbours_Å": "Ta 2.07, Ta 2.29", "other_bonds_changed": {"made": {"N–Ta": 1, "Ta–F(Y)": 1}}, "gap_at_Γ_eV": {"r²SCAN+rVV10": 1.61, "PBE0-D3(BJ)": 2.96}}, "atoms_about_M_in_the_products_Å": "Ta(M) 0.00 0.00 0.00; N 0.93 -1.73 0.07; N -1.50 0.72 1.07; N -1.06 -1.17 -1.31; N(X) 1.25 1.51 -0.63; N 0.82 -0.07 1.97; F(Y) -0.85 1.11 -1.81; H(H) 0.93 1.56 -1.62; Ta -1.04 -0.44 -3.17; N 2.75 -0.39 -2.24; Ta 3.26 1.26 -1.22; Ta 0.52 3.65 -0.39; N 1.26 3.22 1.66; N -3.09 2.42 -0.97; N 0.67 3.25 -2.59; N 3.70 2.40 0.39; N -2.20 0.94 -4.04; N 3.58 2.51 -2.65", "rates": {"25 °C": {"free_energy_of_reaction_eV": 0.28}, "400 °C": {"free_energy_of_reaction_eV": 0.87}, "900 °C": {"free_energy_of_reaction_eV": 1.65}}}}, {"cell": 1, "atoms_M_and_X": [111, 6], "chosen_for": "being typical", "outcome": "By the potential, the molecule splits at another bond first, so only these products are given, as DFT relaxed them from the potential's. M and X stay bonded in the products.", "over_the_free_gas_and_the_bare_film_eV": {"products": {"r²SCAN+rVV10": -0.71, "r²SCAN": -0.48, "rev-vdW-DF2": -0.52, "PBE0-D3(BJ)": -0.49}}, "r²SCAN+rVV10": {"zero-point_energies_to_add_eV": {"products": 0.09}, "bare_film": {"M's_neighbours_Å": "N 1.83, N 2.02, N 2.07, N 2.12, N 2.17", "X's_neighbours_Å": "Ta 1.95, Ta 1.99, Ta 2.07", "angles_at_X_from_M_degrees": [103, 121], "distances_Å": {"M–X": 2.07}, "Bader_charges": {"M": 2.52, "X": -1.53}, "gap_at_Γ_eV": {"r²SCAN+rVV10": 1.72, "PBE0-D3(BJ)": 3.08}}, "products": {"distances_Å": {"M–X": 2.18, "M–Y": 2.38, "Y–H": 2.19, "X–H": 1.06}, "Bader_charges": {"M": 2.54, "X": -1.56, "Y": -0.8, "H": 0.48}, "Y's_neighbours_Å": "Ta 2.33, Ta 2.36, Ta 2.38", "other_bonds_changed": {"made": {"Ta–F(Y)": 2}}, "gap_at_Γ_eV": {"r²SCAN+rVV10": 1.74, "PBE0-D3(BJ)": 3.1}}, "atoms_about_M_in_the_products_Å": "Ta(M) 0.00 0.00 0.00; N -0.16 -1.14 1.42; N 0.53 1.60 1.08; N -1.69 1.29 -0.42; N 2.07 -0.24 -0.63; N(X) -0.45 -0.48 -2.08; F(Y) -1.98 -1.29 -0.29; H(H) -0.55 -1.53 -1.94; Ta -2.47 0.20 -2.05; Ta -1.77 -2.09 1.89; Ta 0.87 -0.26 -3.60; N -0.85 -3.25 -1.85; N 1.66 -2.20 -2.75; N -3.65 -1.21 1.68; N -4.25 0.09 -1.14; N -3.10 -1.56 -2.91; Ta 0.77 -3.98 -2.94; Ta -2.30 -3.52 -3.11", "rates": {"25 °C": {"free_energy_of_reaction_eV": -0.2}, "400 °C": {"free_energy_of_reaction_eV": 0.39}, "900 °C": {"free_energy_of_reaction_eV": 1.15}}}}, {"cell": 2, "atoms_M_and_X": [97, 29], "chosen_for": "a low top", "outcome": "By DFT, the molecule splits at another bond first, so only these products are given, as DFT relaxed them from the potential's. M and X stay bonded in the products.", "over_the_free_gas_and_the_bare_film_eV": {"products": {"r²SCAN+rVV10": -0.93, "r²SCAN": -0.7, "rev-vdW-DF2": -0.62, "PBE0-D3(BJ)": -0.84}}, "r²SCAN+rVV10": {"zero-point_energies_to_add_eV": {"products": 0.12}, "bare_film": {"M's_neighbours_Å": "N 2.00, N 2.00, N 2.03, N 2.11, N 2.19, N 2.49, N 2.74", "X's_neighbours_Å": "Ta 1.93, Ta 2.05, Ta 2.11", "angles_at_X_from_M_degrees": [91, 138], "distances_Å": {"M–X": 2.11}, "Bader_charges": {"M": 2.53, "X": -1.47}, "gap_at_Γ_eV": {"r²SCAN+rVV10": 1.62, "PBE0-D3(BJ)": 2.97}}, "products": {"distances_Å": {"M–X": 2.25, "M–Y": 2.21, "Y–H": 1.83, "X–H": 1.03}, "Bader_charges": {"M": 2.59, "X": -1.49, "Y": -0.77, "H": 0.46}, "Y's_neighbours_Å": "Ta 2.07, Ta 2.21", "other_bonds_changed": {"made": {"Ta–F(Y)": 1}}, "gap_at_Γ_eV": {"r²SCAN+rVV10": 1.61, "PBE0-D3(BJ)": 2.97}}, "atoms_about_M_in_the_products_Å": "Ta(M) 0.00 0.00 0.00; N -1.74 0.69 0.77; N -0.78 -1.87 0.17; N -1.02 -0.33 -1.75; N 1.28 1.11 -1.34; F(Y) -0.01 -0.69 2.10; N(X) 2.07 -0.44 0.77; N 0.65 2.08 1.20; H(H) 1.74 -0.90 1.63; N 1.49 -1.67 -1.71; Ta -2.72 -0.90 -0.42; Ta 2.48 1.61 0.62; Ta -1.96 -0.47 2.77; N -1.13 1.31 3.43; Ta 3.95 -1.13 0.33; N 4.09 0.66 -0.60; N 3.17 -2.89 0.76; N 1.60 -0.51 4.10; Ta 3.37 0.21 3.53; N -1.60 -1.44 4.40; N 4.69 -0.64 2.18", "rates": {"25 °C": {"free_energy_of_reaction_eV": -0.39}, "400 °C": {"free_energy_of_reaction_eV": 0.21}, "900 °C": {"free_energy_of_reaction_eV": 0.98}}}}, {"cell": 3, "atoms_M_and_X": [77, 41], "chosen_for": "being typical", "outcome": "With the bond already open, the molecule falls apart. It was let go from a structure that the potential had relaxed with the molecule held together, which is no minimum, and which r²SCAN+rVV10 at 400 eV puts about 2.1 eV over the free gas. ", "over_the_free_gas_and_the_bare_film_eV": {"products": {"r²SCAN+rVV10": 0.45, "r²SCAN": 0.66, "rev-vdW-DF2": 0.62, "PBE0-D3(BJ)": 0.49}}, "r²SCAN+rVV10": {"zero-point_energies_to_add_eV": {"products": 0.11}, "bare_film": {"M's_neighbours_Å": "N 2.01, N 2.05, N 2.13, N 2.16, N 2.18, N 2.25, N 2.27", "X's_neighbours_Å": "Ta 1.93, Ta 2.07, Ta 2.16, Ta 2.28", "angles_at_X_from_M_degrees": [101, 102, 138], "distances_Å": {"M–X": 2.16}, "Bader_charges": {"M": 2.65, "X": -1.54}, "gap_at_Γ_eV": {"r²SCAN+rVV10": 1.68, "PBE0-D3(BJ)": 3.05}}, "products": {"distances_Å": {"M–X": 3.12, "M–Y": 2.15, "Y–H": 2.01, "X–H": 1.03}, "Bader_charges": {"M": 2.63, "X": -1.52, "Y": -0.79, "H": 0.43}, "Y's_neighbours_Å": "Ta 2.15, Ta 2.17, Ta 2.55", "other_bonds_changed": {"made": {"N–Ta": 4, "Ta–F(Y)": 1}, "parted": {"N–Ta": 2, "N–Ta(M)": 1}}, "gap_at_Γ_eV": {"r²SCAN+rVV10": 1.51, "PBE0-D3(BJ)": 2.85}}, "atoms_about_M_in_the_products_Å": "Ta(M) 0.00 0.00 0.00; N -0.14 -1.39 1.34; N 1.22 0.95 1.21; N 1.51 -0.98 -1.02; N -1.40 -0.26 -1.52; F(Y) 0.64 1.19 -1.67; N -1.63 0.78 1.23; H(H) 0.28 2.51 -0.20; N(X) -0.59 3.06 -0.18; Ta -1.16 1.13 -2.88; Ta 1.74 -0.75 -2.91; Ta -2.24 2.54 0.98; N 3.21 2.38 -0.27; N 0.33 0.14 -4.26; N 2.99 0.81 -3.02; N 0.17 2.86 -3.36; Ta -0.56 4.16 -1.97; N -1.09 3.93 2.22; Ta 0.47 4.49 1.27; N 1.32 4.51 -0.89; N -2.36 4.84 -1.23", "rates": {"25 °C": {"free_energy_of_reaction_eV": 0.98}, "400 °C": {"free_energy_of_reaction_eV": 1.57}, "900 °C": {"free_energy_of_reaction_eV": 2.33}}}}, {"cell": 3, "atoms_M_and_X": [105, 19], "chosen_for": "low products", "outcome": "By the potential, the molecule splits at another bond first, so only these products are given, as DFT relaxed them from the potential's. M and X stay bonded in the products.", "over_the_free_gas_and_the_bare_film_eV": {"products": {"r²SCAN+rVV10": -1.97, "r²SCAN": -1.75, "rev-vdW-DF2": -1.64, "PBE0-D3(BJ)": -1.86}}, "r²SCAN+rVV10": {"zero-point_energies_to_add_eV": {"products": 0.09}, "bare_film": {"M's_neighbours_Å": "N 1.89, N 1.90, N 1.91, N 2.01", "X's_neighbours_Å": "Ta 1.91, Ta 1.98, Ta 2.12", "angles_at_X_from_M_degrees": [109, 133], "distances_Å": {"M–X": 1.91}, "Bader_charges": {"M": 2.43, "X": -1.47}, "gap_at_Γ_eV": {"r²SCAN+rVV10": 1.68, "PBE0-D3(BJ)": 3.05}}, "products": {"distances_Å": {"M–X": 1.97, "M–Y": 2.19, "Y–H": 2.95, "X–H": 1.06}, "Bader_charges": {"M": 2.54, "X": -1.53, "Y": -0.78, "H": 0.48}, "Y's_neighbours_Å": "Ta 2.02, Ta 2.19, Ta 2.68", "other_bonds_changed": {"made": {"Ta–F(Y)": 1}, "parted": {"N–Ta": 1}}, "gap_at_Γ_eV": {"r²SCAN+rVV10": 1.63, "PBE0-D3(BJ)": 2.99}}, "atoms_about_M_in_the_products_Å": "Ta(M) 0.00 0.00 0.00; N 0.86 1.47 0.85; N 1.16 -0.21 -1.50; N(X) 0.38 -1.38 1.35; N -1.67 -0.13 -1.22; F(Y) -1.57 0.99 1.17; H(H) 0.35 -0.93 2.31; N -0.13 -2.92 -0.95; Ta -2.54 1.67 -1.23; Ta -1.07 -2.89 1.21; N -2.51 -1.29 1.89; N 2.43 -2.43 -0.29; Ta 0.90 1.67 3.01; N 0.70 -0.01 3.78; Ta 2.28 -2.66 1.60; N 3.08 -0.91 2.25; Ta -3.30 0.57 2.13; N -3.79 1.68 0.28; N -1.03 2.23 3.47; N 0.78 -4.06 1.59; N -1.12 -3.08 3.14", "rates": {"25 °C": {"free_energy_of_reaction_eV": -1.46}, "400 °C": {"free_energy_of_reaction_eV": -0.87}, "900 °C": {"free_energy_of_reaction_eV": -0.1}}}}, {"cell": 3, "atoms_M_and_X": [111, 70], "chosen_for": "a low top", "outcome": "Once put beside the bond, the molecule falls apart with no barrier. It was let go from a structure that the potential had relaxed with the molecule held together, which is no minimum, and which r²SCAN+rVV10 at 400 eV puts about 0.3 eV over the free gas. M and X stay bonded in the products.", "over_the_free_gas_and_the_bare_film_eV": {"products": {"r²SCAN+rVV10": -0.91, "r²SCAN": -0.66, "rev-vdW-DF2": -0.75, "PBE0-D3(BJ)": -0.68}}, "r²SCAN+rVV10": {"zero-point_energies_to_add_eV": {"products": 0.11}, "bare_film": {"M's_neighbours_Å": "N 1.92, N 1.96, N 2.01, N 2.09, N 2.10", "X's_neighbours_Å": "Ta 1.96, Ta 2.05, Ta 2.08", "angles_at_X_from_M_degrees": [98, 151], "distances_Å": {"M–X": 1.96}, "Bader_charges": {"M": 2.53, "X": -1.54}, "gap_at_Γ_eV": {"r²SCAN+rVV10": 1.68, "PBE0-D3(BJ)": 3.05}}, "products": {"distances_Å": {"M–X": 2.1, "M–Y": 2.01, "Y–H": 2.02, "X–H": 1.04}, "Bader_charges": {"M": 2.68, "X": -1.5, "Y": -0.76, "H": 0.42}, "Y's_neighbours_Å": "Ta 2.01", "other_bonds_changed": {"made": {"N–Ta": 2}}, "gap_at_Γ_eV": {"r²SCAN+rVV10": 1.61, "PBE0-D3(BJ)": 2.98}}, "atoms_about_M_in_the_products_Å": "Ta(M) 0.00 0.00 0.00; N 0.63 -0.98 1.57; F(Y) -1.40 -0.58 -1.31; N 1.53 1.34 0.44; N(X) 0.92 -1.48 -1.17; N -1.76 -0.04 1.14; N -0.83 1.93 -0.36; H(H) 0.07 -1.97 -1.49; Ta 1.91 -2.80 0.23; N 3.11 -1.32 0.57; Ta 2.02 -1.87 -2.94; N 0.22 -4.07 -0.02; N -1.00 -0.31 -4.19; N -2.06 -3.30 -2.34; N 2.49 -3.61 -1.54; Ta -3.72 -2.40 -1.81; N 0.53 -2.47 -4.11; N -3.44 -1.09 -3.21; N 0.08 -4.67 -2.61", "rates": {"25 °C": {"free_energy_of_reaction_eV": -0.39}, "400 °C": {"free_energy_of_reaction_eV": 0.18}, "900 °C": {"free_energy_of_reaction_eV": 0.92}}}}], "run_times": ["r²SCAN+rVV10 relaxation of the film alone, in VASP, 3 runs (112 atoms): 707 to 14,136 s each on 16 vCPUs (AMD EPYC, Intel Xeon).", "a search for the reaction's paths with the learned potential PET-MAD and D3(BJ), 3 runs (114 atoms): 6,650 to 9,576 s each on 8 vCPUs (AMD EPYC, Intel Xeon).", "r²SCAN+rVV10 search for the saddle and its two sides, in VASP, with the learned potential PET-MAD choosing the steps, 4 runs (114 atoms): 1,051 to 3,722 s each on 16 vCPUs (AMD EPYC, Intel Xeon).", "r²SCAN+rVV10 relaxation of the products, in VASP, with the learned potential PET-MAD choosing the steps, 7 runs (114 atoms): 432 to 1,590 s each on 16 vCPUs (AMD EPYC, Intel Xeon).", "single points in r²SCAN+rVV10, then rev-vdW-DF2, then r²SCAN, then PBE0-D3(BJ), in VASP, 11 runs (2 to 114 atoms): 238 to 10,788 s each on 16 vCPUs (AMD EPYC, Intel Xeon).", "r²SCAN+rVV10 vibrations of the reacting atoms, by finite differences, in VASP, 14 runs (112 to 114 atoms): 1,068 to 4,101 s each on 16 vCPUs (AMD EPYC, Intel Xeon).", "r²SCAN+rVV10 single points with no spin, opposed spins and as a triplet, in VASP, 7 runs (114 atoms): 1,380 to 4,799 s each on 16 vCPUs (AMD EPYC).", "r²SCAN+rVV10 relaxation of the film once the gas is taken out, in VASP, with the learned potential PET-MAD choosing the steps, 7 runs (112 atoms): 655 to 6,269 s each on 16 vCPUs (AMD EPYC, Intel Xeon).", "r²SCAN+rVV10 relaxation and vibrations of the free gas, in VASP (2 atoms): 341 s on 16 vCPUs (Intel Xeon)."]}